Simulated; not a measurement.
{"formula": "K2NaIrF6", "space_group": "Fm-3m", "property": "refractive index and optical absorption", "method": {"name": "r²SCAN by independent particles, moved to HSE06's gap, without excitons, local fields, phonons or spin–orbit coupling", "program": "dft", "known_error": "In our tests on 54 crystals with direct gaps over 1.2 eV, it missed the refractive index measured below the gap by 3% on average, while Abbe numbers were about a quarter too high, and absorption near the edge was often only half the measured."}, "notes": ["If p, d or f levels of Ir form a band edge, spin–orbit coupling mixes them, which can brighten a weak or forbidden transition, though not one that parity forbids.", "If this gap lies between the filled and the empty d levels of Ir, excitations within that shell can absorb light far below it.", "The onsets share the error of HSE06's gap. We have no test on such crystals, and in our tests on nine compounds of Pd, Pt or Ir without moments, none an oxide, fluoride or chloride, HSE06 missed the measured gap by 0.3 eV on average, either way.", "The remaining notes are on the crystal's structure and ground state.", "In our tests on compounds of Rh, Ir, Pd, Pt or Au with oxygen or a halogen, the gap in r²SCAN was typically 30 to 50% narrower than HSE06's, which may itself be too wide.", "With spin–orbit coupling a gap in r²SCAN is usually too narrow, so it needn't be nearer the real one than the gap without."], "caution": "Some of these results are doubtful; see the notes after them.", "values": {"refractive_index_at_long_wavelengths": 1.5, "electronic_permittivity": 2.26, "refractive_index_at_589_nm": 1.51, "abbe_number": 78, "onset_of_direct_absorption_at_1_per_μm_eV": 5.09, "onset_above_band_gap_eV": 0.45, "onset_of_direct_absorption_at_10_per_μm_eV": 8.98, "direct_absorption_at_589_nm_per_μm": 0, "efficiency_of_an_ideal_solar_cell_0.5_μm_thick_by_direct_absorption_percent": 0.0}, "structure": {"cell": {"a": 8.38}, "sites": [["K", "8c", 0.25, 0.25, 0.25], ["Na", "4a", 0, 0, 0], ["Ir", "4b", 0.5, 0.5, 0.5], ["F", "24e", 0.2605, 0, 0]], "relaxed_in": "r²SCAN", "starting_structure": "a calculated one from the Materials Project"}, "ground_state": {"method": "r²SCAN", "program": "dft", "energy_above_hull_meV_per_atom": 0, "magnetic_order": "none"}, "notes_on_the_results": {"notes": ["Every transition is moved up by 1.65 eV, which makes the least direct gap 4.64 eV, as in HSE06. That is also its band gap.", "The transition across r²SCAN's least direct gap, at X, is forbidden or nearly so: its Kane energy 2|p|²/m is under 0.01 eV. No transition at that point up to 3.0 eV higher has a mean Kane energy of 1 eV.", "Direct absorption that is under 1 per μm, but can still matter in a thick piece, begins at the least direct gap of 4.64 eV.", "Up to 12 eV, the mean ε₂, smoothed by 0.1 eV, has peaks of 3.1 at 9.4 eV and 5.2 at 10.4 eV.", "Spin–orbit coupling, which is left out, narrows the least direct gap by 0.29 eV, and may move the onsets by as much."]}, "run_times": {"this_property": ["HSE06 single point (10 atoms, 4×4×4 k-mesh): 5 s on 16 vCPUs (AMD EPYC).", "r²SCAN single point with independent-particle optics (10 atoms, 5×5×5 k-mesh, 80 bands, k·p interpolation between the k-points): 21 s on 4 vCPUs (Intel Xeon).", "r²SCAN single point with independent-particle optics (10 atoms, 5×5×5 k-mesh, 1 k-point for the optics, 22 empty bands): 8 s on 4 vCPUs (Intel Xeon).", "Together these used 3.3 vCPU-minutes."]}}